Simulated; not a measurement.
{"formula": "Co8RuS8", "space_group": "Fm-3m", "property": "altermagnetism and spin splitting", "method": {"name": "r²SCAN", "program": "dft", "known_error": "Its classing of a given order agreed with a second analysis for all 137 antiferromagnets in our tests, so it is as sure as the calculated order and structure."}, "notes": ["The remaining notes are on the crystal's structure and ground state.", "r²SCAN puts the magnetic metals Cr, Fe and Co too low in energy beside many of their compounds, so this crystal's energy above the hull may be too high."], "caution": "The crystal's structure or ground state is in some doubt; see the notes after the results.", "values": {"is_altermagnet": false, "largest_spin_moment_within_a_sphere_μB": 0.63, "best_other_order_less_best_altermagnet_meV_per_magnetic_atom": -7.4}, "structure": {"cell": {"a": 9.826}, "sites": [["Co", "32f", 0.3748, 0.3748, 0.3748], ["Ru", "4a", 0, 0, 0], ["S", "8c", 0.25, 0.25, 0.25], ["S", "24e", 0.2403, 0, 0]], "relaxed_in": "r²SCAN", "starting_structure": "a calculated one from the Materials Project"}, "ground_state": {"method": "r²SCAN", "program": "dft", "energy_above_hull_meV_per_atom": 17, "magnetic_order": "antiferromagnetic"}, "notes_on_the_results": {"notes": ["In the calculated order, spins are opposed in 1/3 of the Co–Co pairs at 2.46 Å and in 2/3 at 3.47 Å. The real crystal's pattern can be another.", "It isn't an altermagnet, since a translation takes one spin's atoms to the other's, which makes the two spins' bands the same at every k-point. Of the orders that were searched, the best altermagnet lies 7.4 meV per Co higher. That compares the best order of each sort on the structure and k-points of the search's rougher runs, and so leaves out what each gains by relaxing.", "The remaining notes are on the crystal's structure and ground state.", "DFT often gives a metal weak moments that the real one lacks, so this one's may not be real.", "In its magnetic order, a distortion strains the crystal by up to 0.3%, which is averaged out in the structure that is given."]}}